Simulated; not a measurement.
{"formula": "Mg2Ni3Al", "space_group": "R-3m", "property": "electric field gradients and quadrupole couplings", "method": {"name": "r²SCAN", "program": "our DFT code", "known_error": "In our tests on 74 crystals, 83 quadrupole couplings of various elements lay typically 10% from the measured ones, and within 25% four times in five, though small ones can be far off."}, "notes": ["The gradients are for atoms at rest. Vzz is the tensor's principal value of largest size. A coupling is the size of eQVzz/h, for the isotope's tabulated quadrupole moment Q (Stone, IAEA, INDC(NDS)-0833, 2021).", "The gradient at Ni is less sure than the known error says. In our repeats of gradients over 0.3 × 10²¹ V/m² that passed our other checks, our DFT code's and VASP's sizes differed by over a quarter at 17 of 48 sites of Ni and 12 of 44 of Ir, against 4% of all others."], "caution": "Some of these results are doubtful; see the notes after them.", "structure": {"cell": {"a": 4.979, "c": 11.367}, "sites": [["Mg", "6c", 0, 0, 0.3768], ["Ni", "9d", 0.5, 0, 0.5], ["Al", "3a", 0, 0, 0]], "relaxed_in": "r²SCAN", "starting_structure": "a calculated one from the Alexandria database"}, "values": {"sites": {"Mg": {"Vzz_1e21_V_per_m2": -0.23, "asymmetry": 0.0, "isotope": "25Mg", "quadrupole_coupling_size_MHz": 1.11, "highest_NQR_line_MHz": 0.333}, "Ni": {"Vzz_1e21_V_per_m2": -5.08, "asymmetry": 0.6, "isotope": "61Ni", "quadrupole_coupling_size_MHz": 19.9, "highest_NQR_line_MHz": 10.5}, "Al": {"Vzz_1e21_V_per_m2": -3.87, "asymmetry": 0.0, "Vzz_axis": "along c", "isotope": "27Al", "quadrupole_coupling_size_MHz": 13.7, "highest_NQR_line_MHz": 4.11}}}, "ground_state": {"method": "r²SCAN", "program": "our DFT code", "energy_above_hull_meV_per_atom": 6, "magnetic_order": "none"}, "notes_on_the_results": {"notes": ["By Löwdin's projections, Al's p orbital along the axis of Vzz holds 1.00 electrons, and the two across it 0.97 each on average. These counts move charge from anions to cations, so they compare only between sites with like neighbours, and to about 0.03 electron. In our tests an imbalance of under 0.2 electron followed the gradient poorly.", "At Mg and Ni, a coarser mesh of k-points may change the gradient by up to a quarter, or by 0.04 × 10²¹ V/m² where it is small.", "The remaining notes are on the crystal's structure and ground state.", "The crystal lies 6 meV per atom above another structure of this formula, one from OQMD in space group P6_3/mmc."]}, "run_times": {"this_property": ["Our DFT code, r²SCAN single point with electric field gradients (6 atoms, 17×17×17 k-mesh): 13 s on 16 vCPUs (AMD EPYC).", "Our DFT code, r²SCAN single point with electric field gradients (6 atoms, 2,646 k-points): 24 s on 4 vCPUs (AMD EPYC).", "Our DFT code, r²SCAN single point (6 atoms, 11×11×11 k-mesh): 16 s on 4 vCPUs (AMD EPYC).", "Together these used 6.1 vCPU-minutes."]}}